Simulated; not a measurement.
{"formula": "K3InW2O9", "space_group": "P-3m1", "property": "band gap", "method": {"name": "HSE06, without phonons or spin–orbit coupling, but for the values that name the coupling", "program": "dft", "known_error": "In our tests on 25 oxides of early transition metals to which it gave 2 to 4 eV, HSE06 missed the measured gap, mostly an edge of absorption, by 0.4 eV on average, and was usually too wide."}, "notes": ["The change that spin–orbit coupling makes to the gap is from HSE06 made self-consistent with it."], "structure": {"cell": {"a": 5.657, "c": 6.966}, "sites": [["K", "1a", 0, 0, 0], ["K", "2d", "1/3", "2/3", 0.332], ["In", "1b", 0, 0, 0.5], ["W", "2d", "1/3", "2/3", 0.8303], ["O", "3e", 0.5, 0, 0], ["O", "6i", 0.1757, 0.8243, 0.6836]], "relaxed_in": "r²SCAN", "starting_structure": "a calculated one from the Alexandria database"}, "values": {"band_gap_eV": 3.63, "gap_type": "indirect", "valence_top_at": "A", "conduction_bottom_at": "Γ", "least_direct_gap_eV": 3.77, "least_direct_gap_at": "Γ", "band_gap_with_spin_orbit_eV": 3.53, "least_direct_gap_with_spin_orbit_eV": 3.67}, "ground_state": {"method": "r²SCAN", "program": "dft", "energy_above_hull_meV_per_atom": 25, "band_gap_eV": 2.67, "band_gap_with_spin_orbit_eV": 2.56, "magnetic_order": "none"}, "run_times": {"this_property": ["HSE06 single point with band energies (15 atoms, 4×4×4 k-mesh, bands at 1 k-point): 13 s on 16 vCPUs (Intel Xeon).", "HSE06 single point (15 atoms, 18 k-points): 8 s on 16 vCPUs (Intel Xeon).", "HSE06+SOC single point (15 atoms, 18 k-points): 44 s on 16 vCPUs (Intel Xeon).", "Together these used 17 vCPU-minutes."]}}